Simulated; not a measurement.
{"formula": "Sc5CoAu4", "space_group": "P4/mmm", "property": "electric field gradients and quadrupole couplings", "method": {"name": "r²SCAN", "program": "dft", "known_error": "These runs use the DFT code's usual PAW data, as the ground state did."}, "notes": ["The gradients are for atoms at rest. Vzz is the tensor's principal value of largest size. A coupling is the size of eQVzz/h, for the isotope's tabulated quadrupole moment Q (Stone, IAEA, INDC(NDS)-0833, 2021). A site's number counts its element's sites in the structure's order.", "Spin–orbit coupling is left out, which can move the gradients at and beside Au. In our tests it moved some heavy elements' by next to nothing, and Bi's in Bi₂Se₃ by over half.", "The gradients are those of the magnetic state, whose order, uneven filling of the orbitals or slight distortion can give a site a gradient or an asymmetry that the structure's symmetry forbids. Where it makes a site's atoms differ, the largest is given. An NQR line leaves out the hyperfine field of that order, which would split it.", "The remaining notes are on the crystal's structure and ground state.", "r²SCAN puts the magnetic metals Cr, Fe and Co too low in energy beside many of their compounds, so one that has been made can seem unstable, most of all where that element is among its competing phases.", "r²SCAN can give a metal moments that are too large, or that the real one lacks, and can choose the wrong order."], "caution": "Some of these results are doubtful; see the notes after them.", "structure": {"cell": {"a": 3.326, "c": 16.881}, "sites": [["Sc", "1a", 0, 0, 0], ["Sc", "2g", 0, 0, 0.2053], ["Sc", "2g", 0, 0, 0.4106], ["Co", "1d", 0.5, 0.5, 0.5], ["Au", "2h", 0.5, 0.5, 0.1027], ["Au", "2h", 0.5, 0.5, 0.3079]], "relaxed_in": "r²SCAN", "starting_structure": "a calculated one from the Alexandria database"}, "values": {"sites": {"Sc1": {"Vzz_1e21_V_per_m2": -0.02}, "Sc2": {"Vzz_1e21_V_per_m2": null}, "Sc3": {"Vzz_1e21_V_per_m2": 0.38, "asymmetry": 0.0, "isotope": "45Sc", "quadrupole_coupling_size_MHz": 2.0, "highest_NQR_line_MHz": 0.428}, "Co": {"Vzz_1e21_V_per_m2": 1.53, "asymmetry": 0.0, "isotope": "59Co", "quadrupole_coupling_size_MHz": 15.6, "highest_NQR_line_MHz": 3.33}, "Au1": {"Vzz_1e21_V_per_m2": -0.4, "asymmetry": 0.0, "Vzz_axis": "along c", "isotope": "197Au", "quadrupole_coupling_size_MHz": 5.3, "highest_NQR_line_MHz": 2.65}, "Au2": {"Vzz_1e21_V_per_m2": -9.77, "asymmetry": 0.0, "Vzz_axis": "along c (towards a neighbouring Co)", "isotope": "197Au", "quadrupole_coupling_size_MHz": 129, "highest_NQR_line_MHz": 64.6}}}, "ground_state": {"method": "r²SCAN", "program": "dft", "energy_above_hull_meV_per_atom": 11, "magnetic_order": "antiferromagnetic"}, "notes_on_the_results": {"notes": ["In 10²¹ V/m², Vzz comes out as +0.09 (asymmetry 0.00) at Sc2. That isn't given as a value, since it changes much with the k-points.", "By Löwdin's projections in the DFT code, Au1's d orbitals hold 9.60 electrons, and dxy + dx²−y² − (dxz + dyz)/2 − dz² is 0.00, with z along the axis of Vzz; Au2's d orbitals hold 9.60 electrons, and dxy + dx²−y² − (dxz + dyz)/2 − dz² is +0.01, with z along the axis of Vzz. These counts move charge from anions to cations, so they compare only between sites with like neighbours, and to about 0.03 electron. A positive imbalance makes Vzz more positive, but uneven p orbitals, which aren't counted, often outweigh it.", "The gradient at Au1 and Au2 is less sure than the known error says. Those of linear gold(I) were 11 to 38% too small, and those of square-planar gold(III) up to 1.9 mm/s off, most of all where the measured one is near zero.", "At Sc1, Sc3 and Co, a coarser mesh of k-points may change the gradient by up to a quarter, or by 0.04 × 10²¹ V/m² where it is small.", "At Sc1 the asymmetry comes out as 0.00, and 45Sc's coupling and highest NQR line as 0.096 and 0.021 MHz. Only Vzz is given as a value, and it shows only that the gradient is near zero, since in a metal so small a one may be mostly the k-mesh's noise."]}, "run_times": {"this_property": ["r²SCAN single point with electric field gradients (20 atoms, 512 k-points, spin-polarised): 4.5 min on 16 vCPUs (Intel Xeon).", "r²SCAN single point with electric field gradients on a coarser k-mesh as a check (20 atoms, 242 k-points, spin-polarised): 12 min on 4 vCPUs (Intel Xeon).", "r²SCAN single point (20 atoms, 242 k-points, spin-polarised): 1.9 min on 16 vCPUs (AMD EPYC).", "Together these used 2.5 vCPU-hours."]}}